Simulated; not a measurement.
{"formula": "Ba4Sn3O10", "space_group": "I4/mmm", "property": "point defect", "of": {"defect": "K on Ba's site", "site": ["Ba", "4e", 0, 0, 0.2969]}, "method": {"name": "r²SCAN supercell at one k-point, searched from several starting structures in PBEsol, relaxed in VASP, given its energies by single points in our DFT code, corrected for its size, and set against HSE06's band edges", "program": "VASP 6.6.1 for the supercells' structures, with our DFT code for their energies, our DFT code for the band edges and the permittivity, and pydefect 0.10.1 for the correction", "known_error": "Twenty-four acceptors' levels were 0.26 eV from measured ones on average, and mostly too deep, and localised holes were up to 0.8 eV too deep; formation energies were 0.5 eV off for Schottky and Frenkel pairs, nearly all in halides, and a like calculation of neutral oxygen vacancies was 0.8 eV off. All those tests but the oxygen vacancies' had VASP's energies for the supercells, and not our DFT code's. The cells weren't relaxed again in our DFT code, which would usually change the energies only slightly. A capture's relaxation and emission peak are more sensitive to that."}, "notes": ["Charges from +1 to −1 were calculated, in a supercell of 85 atoms whose images lie 9.3 Å apart. There, at one mean-value k-point, away from Γ, VASP relaxed eleven defect structures with PBEsol, and then, with r²SCAN, the best at each charge that the defect held. A relaxation stops, often at its first step in the second functional, once it is predicted to gain under 4 meV more in the first or 8 meV in the second, and that gain is counted. One that runs out of steps may have up to 50 meV left. The size correction (after Kumagai and Oba) uses a static permittivity of 14.9 to 18.6 by axis. Of two sites it is on the one that is lowest at a charge of −1, by 0.27 eV in PBEsol. Its other charges were started only there, and on another site its levels may differ.", "This K has no valence electron left to give once the defect's charge is −1, so at +1 the further holes are on the host's atoms. Only the nearest neighbours are listed, so longer bonds may be left out. HSE06 often makes so wide a gap too narrow, by a few tenths of an eV or, in the widest, by over 2 eV, so levels may lie further from one edge or both than is given, and one just inside the true gap may be missed. The edges' error also passes into the formation energies of charged states, and of those with a shallow or localised carrier.", "The remaining notes are on the crystal's structure and ground state.", "The gap of an oxide of Zn, Cd, In or tetravalent Sn in r²SCAN is often half the real one."], "values": {"host_band_gap_eV": 3.13, "stable_charges": null, "transition_levels": [{"charges": "+1/0", "above_valence_band_eV": null, "below_conduction_band_eV": null}, {"charges": "0/-1", "above_valence_band_eV": null, "below_conduction_band_eV": null}], "formation_energy_with_fermi_level_at_valence_band_top_eV": {"+1": null, "0": 1.44, "-1": 2.17}, "formation_energy_with_fermi_level_in_mid_gap_eV": 0.61, "growth_for_these_energies": {"favours_the_defect": "most", "chemical_potentials_from_elements_at_0_K_eV": {"K": -1.64, "Ba": -4.89}, "in_equilibrium_with": ["O₂ gas at 1000 K and 1 bar", "solid BaSnO₃ from the Materials Project", "solid K₄SnO₄ from the Materials Project"]}, "unpaired_electrons": {"+1": null, "0": 1, "-1": 0}, "capture_of_a_carrier": {"charge_before": 0, "captures": "electron", "zero_phonon_line_eV": 2.4, "relaxation_energy_eV": 0.85, "mean_phonon_energy_meV": 47, "huang_rhys_factor": 18.1, "classical_barrier_to_nonradiative_capture_eV": 0.7, "emission_peak_if_radiative_eV": 1.55, "emission_width_at_300_K_eV": 0.56}}, "structure": {"cell": {"a": 4.143, "c": 29.83}, "sites": [["Ba", "4e", 0, 0, 0.2969], ["Ba", "4e", 0, 0, 0.4313], ["Sn", "2a", 0, 0, 0], ["Sn", "4e", 0, 0, 0.1387], ["O", "4c", 0, 0.5, 0], ["O", "4e", 0, 0, 0.0692], ["O", "4e", 0, 0, 0.2078], ["O", "8g", 0, 0.5, 0.1379]], "relaxed_in": "r²SCAN", "starting_structure": "a calculated one from the Alexandria database"}, "ground_state": {"method": "r²SCAN", "program": "our DFT code", "energy_above_hull_meV_per_atom": 0, "magnetic_order": "none"}, "notes_on_the_results": {"notes": ["Aligned by the mean electrostatic potential, HSE06's valence-band top lies 0.82 eV below r²SCAN's, and its conduction-band bottom 0.14 eV above r²SCAN's, whose gap is 2.17 eV with the supercell's settings. These values leave out spin–orbit coupling, which hardly changes the ground state's gap. Unless it is said below, a deep level stays put while those edges move, so its depth changes by that edge's shift.", "The formation energies and levels are from single points in our DFT code with r²SCAN, at the same k-point, on the structures that VASP relaxed: the perfect cell's and the defect's at charges of +1 and −1, and also as the trapped hole distorts it. The elements' energies are our DFT code's too, as the chemical potentials are. The structures, the spins, the orbitals that decide which states count and the relaxation that follows a capture are VASP's. So are r²SCAN's own gap and band edges above, and the energy by which the perfect crystal traps a carrier, which therefore compares only roughly with the energies here.", "The level (+1/0) isn't settled, since if the localised hole comes out too deep, it comes out too near the valence band. At the level (0/−1) the hole is localised on a single O (one with 4 Ba, 1 K and 1 Sn neighbours). Its energy is taken from the orbital that it empties, in the distorted cell with that orbital filled, since r²SCAN would spread it out, and moves with the valence-band top from r²SCAN to HSE06.", "At a charge of −1, it has 9 O at 2.70 to 3.02 Å, where Ba had 9 O at 2.66 to 2.93 Å. At a charge of +1, it has 9 O at 2.82 to 3.17 Å, where Ba had 9 O at 2.66 to 2.93 Å, and one O atom has moved 1.0 Å off its site, and two O have formed a bond of 1.57 Å. At a charge of 0 the defect has the localised hole. 73% of its orbital is on one O, with 10% on another O nearby. The first O's bond to Sn, of 2.05 Å, lengthens by 0.06 Å, its 4 bonds to Ba, of 2.63 to 2.94 Å, lengthen by between 0.01 and 0.14 Å, and its bond to K, of 3.02 Å, lengthens by 0.07 Å.", "At a charge of 0 the defect can capture an electron from the conduction-band bottom, which frees 2.40 eV. The atoms then move, by 2.7 amu^½ Å in mass-weighted distance, and give 0.85 eV to phonons, so the emission peaks at 1.55 eV. Of that relaxation, 0.29 eV is the correction for the cell's size, mostly for the ions' polarisation beyond it. The motion and its forces are only those within the cell. By the forces that set off that motion, the phonons' mean energy is 47 meV, and so the Huang–Rhys factor is 18. That makes the band 0.47 eV wide at half its height in the cold, and 0.56 eV at 300 K. The two states' parabolas cross 0.70 eV up, which is the classical barrier to capture without light. Any error in HSE06's gap passes into these energies. Stiff modes rule the phonons' mean energy, so the Huang–Rhys factor is a lower bound. In our tests in GaN, this method's emission peaks were 0.15 to 0.9 eV too low.", "By this method a hole also traps itself in the perfect crystal, by 0.38 eV, so no more than the rest of its depth binds it to the defect.", "O₂ is taken as no richer than at 1000 K and 1 bar, and all else is at 0 K. With the Fermi level less than 0.96 eV below the conduction-band bottom its energy is below zero, so it would form until it had pushed the Fermi level back.", "With two or more holes, this defect may have a lower structure than the search found, since two O atoms can then bond, and not every pair was tried. So the values that this is likeliest to change aren't given, and the others are for the structures that were found.", "At one or more charges, the potentials at the distant atoms, on which the correction for the supercell's size is aligned, disagree among themselves. So that correction is unusually uncertain there, and the values that it's likeliest to spoil aren't given."]}, "run_times": {"this_property": ["Our DFT code, r²SCAN single point, 5 runs: from 8 s (17 atoms, 49 k-points) to 32 s (85 atoms, 1 k-point, charged cell) on 4 vCPUs, summing to 2.2 min.", "Our DFT code, HSE06 single point with band energies (17 atoms, 49 k-points, bands at 2 k-points): 71 s on 16 vCPUs (AMD EPYC).", "Our DFT code, r²SCAN single point with band energies, 2 runs (17 atoms, 81 k-points): 13 s (bands at 4 k-points) and 15 s (bands at 15 k-points) on 4 vCPUs.", "Our DFT code, r²SCAN DFPT Γ-point phonons, permittivity and Born charges with their ground state (17 atoms, 81 k-points, further k-points of its own for the field's response): 46 s on 16 vCPUs (AMD EPYC).", "pydefect, finite-size charge corrections, 19 runs: 2 to 4 s each on 4 vCPUs (AMD EPYC), summing to 51 s.", "Its runs, timed or not, include those on the perfect crystal, and any on an element, but not those behind its hull of competing phases."]}}